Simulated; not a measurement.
{"title": "A matched pair for the selective deposition of Ru: Ru(EtCp)₂, with butanal as the inhibitor, on Ru(0001) and on TiO₂", "precursor": "Ru(EtCp)₂ [bis(ethylcyclopentadienyl)ruthenium]", "inhibitor": "butanal", "co-reactant": "H₂ [hydrogen]", "series": ["Selective deposition: Ru(EtCp)₂ [bis(ethylcyclopentadienyl)ruthenium], after each inhibitor, on two surfaces. The first is bare Ru(0001), and the second is amorphous TiO₂ with 4.1 OH per nm²", "Selective deposition: Ru(EtCp)₂ [bis(ethylcyclopentadienyl)ruthenium], after butanal, on two surfaces. The first is bare Ru(0001), and the second is each member in turn"], "method": "Plane-wave PAW DFT, on periodic slabs. Learned potentials quenched any glass and proposed the poses and paths, and r²SCAN+rVV10 refined the lowest, so it gives the structures, bond lengths and charges. The other functionals' energies are single points on those structures, with hybrids only where the slab has a gap. A lower pose or path may exist, and only a few sorts of first reaction were searched. On a layer those were up to three sorts at what is left of the surface, and one attack on the inhibitor.", "known_errors": "Such calculations failed our test of whether they predict a measured selectivity. A kinetic rule, which we fixed beforehand, turned their energies into a call of growth on one surface, on the other, or with no selectivity. It was right for 22 of 50 published cases (44%), where always saying “no selectivity” is right for 25. Of the 25 selective cases it got 6 and had 3 backwards, and it called 9 of the other 25 selective. Where all the functionals agreed it was right for 19 of 38. On 24 further cases it got 11, as does that same guess. This tests the slabs, the energies and that rule together, and says nothing of any one energy's accuracy. The simpler comparisons of rates that are given here weren't tested themselves, and neither they nor the methods' agreement should be read as a forecast of whether or where a film grows. Each surface is one small, ideal patch, which is taken to stay as it is. A rate is that of the most reactive site that was found, however scarce, so a face with few such sites can seem as reactive as one with many. Steps, grain boundaries, dirt, later reactions, the precursor's decomposition in the gas and the growth of nuclei are left out, so a ratio of first steps' rates isn't a film's selectivity. This method's transition states missed our check against measurements: r²SCAN+rVV10 put 18 of 19, mostly of small molecules on silicon and metals, lower against the gas than experiments do, and was off by 0.38 eV on average (76% of their mean size, or 3.7 decades in a rate at 250 °C), and rev-vdW-DF2 by 0.30 eV (59%). A second check judged r²SCAN+rVV10's mean errors by pass marks that we fixed beforehand. Its measurements are mostly of small molecules, and its desorptions mostly of weakly bound ones, near 200 K. The 55 free-energy barriers to desorption from metals were 22% off, mostly too high, which passes, but is no better than guessing one value for all (rev-vdW-DF2 was 30% off, mostly too low, and misses). Without Au and Ag r²SCAN+rVV10's error is 32%, which would miss. The 31 on bare oxides and graphite were 18% off, which passes (rev-vdW-DF2 was 29% off, and misses). The 20 prefactors of desorption were 1.5 decades off, mostly too high, which only just passes, but is no better than guessing one value for all. The 16 free-energy barriers to a first reaction on metals were 26% off, mostly too low, which misses (rev-vdW-DF2 was 26% off, mostly too low, and misses). The 14 free-energy barriers to a layer's decomposition on metals were 51% off, mostly too high, which misses, and is no better than guessing one value for all (rev-vdW-DF2 was 50% off, and misses). The worst was four times too high, in a perfect layer that left its fragments no free site, and 3 more layers gave no value. The 10 chances that a precursor reacts at a collision were 4.2 decades off, too high in 8, which misses, and is no better than guessing one value for all (rev-vdW-DF2 was 4.0 decades off, too high in 8, and misses). About half of those references are our estimates from the dose that saturates a face, whereas the calculation is for its best site. The 12 chances that H₂ or CH₄ reacts at a collision with a metal were 1.6 decades off, too high in 12, which passes (rev-vdW-DF2 was 1.0 decades off, too high in 10, and passes). The 43 full layers' densities were 27% off, which misses. On metals the outcome was right for 42 of 43 molecules that react on heating, and 18 of 27 that leave whole, which misses. Another 5 of its slowest cases hadn't ended. No rate was checked for a precursor of Mo, Ru or Hf, on a native oxide, or for any precursor on a layer.", "definitions": "Energies are electronic ones, in eV, with no zero-point term. A binding energy, a top and a reaction energy count from the surface and the molecule apart, and are negative where they lie lower. A reaction's top is its highest saddle, or what stands in for one, and its products may lie higher still. Its barrier is that top above the whole molecule's bound state, as it's given. No barrier was searched between that state and the gas or a path's start, so the desorption barrier is taken as the binding's size. A reaction's values are those of the site where its path was followed, and its product may lie lower at another. A table of the fastest reaction's rates takes each method's own fastest at each temperature. But on a layer each reaction's way in from the gas was followed too, and gives the top where it's the harder step. A layer's loss counts from the intact layer, with any co-reactant apart. It's that of one of the better-held molecules, so a weaker one may go sooner, and the last ones later. A method that has no value for it is given r²SCAN+rVV10's in the fates. Those and the uptakes are a freshly dosed layer's, before any co-reactant. A star marks what is bound to the surface, and ·H a molecule or ligand that has taken up a hydrogen.", "rates": {"about": "Rates are by transition-state theory, from each named method's energies on r²SCAN+rVV10's structures, with a value for each temperature. The spread is the range of the methods' logarithms. rev-vdW-DF2 and optB88-vdW are close kin, so their agreement shows little. Gases are ideal, with their translation, rigid rotation, symmetry number and spin. Calculated vibrations are r²SCAN+rVV10's harmonic ones, of the whole molecule and of the surface's light atoms that it engages. A small imaginary one counts as real, and any under 50 cm⁻¹ is raised to that. Estimated vibrations come from a rule of ours, which turns a gas's rigid motions into soft vibrations and is fitted to calculated ones, so their prefactors are only typical ones. On 919 calculated states, most of them outside that fit, it misses the free energy's thermal part by 12% on average (about 13-fold in a rate at 280 °C), and by far more with bulky ligands, so it's shifted to match a like calculated state where there is one. For a bulky precursor that is bonded or reacting on an insulator's layer, that shift instead comes from fits of ours to how tightly its structure is held, made on about 4,000 calculated states. With each face left out in turn, they miss those states' thermal part by 5% on average (about threefold in a rate at 250 °C). They're less sure in the most crowded states, and at a top that is no saddle. On a conductor's layer the same fits are used, and are less sure, since they were made on insulators. They're corrected there by half of their mean miss on the clean face, for that precursor or else for others. Every site is taken to cover 0.2 nm², to match the calculated one, to ignore its neighbours and to trap each molecule that strikes it while it's empty. Desorption follows from that by detailed balance. “At once” marks a constant over kT/h, about 10¹³ s⁻¹, where this theory fails and no spread is given. A reaction's rate is how fast an unreacted site is converted for good, if that were its only reaction. A product can fall back until its by-product leaves, or until a further step uses it up, which is assumed to take a second. Only the time that a site spends unreacted is counted, so a rate can exceed that step's. A layer's group that leaves as a molecule counts as lost only once it's in the gas. An H atom that splits off an arriving molecule on a metal is assumed not to return. The rate includes the wait for a molecule, so it can't exceed the collisions, and methods that all reach that limit may still differ on the barrier. Tunnelling, other conformers and a weakly bound molecule's free gliding are left out, so the spread isn't the whole error. These are single steps on an ideal face, and not rates of growth.", "celsius": [150, 250, 350], "pressures_Pa": {"precursor": 10, "inhibitor": 100, "co-reactant": 100}}, "surfaces": {"Ru(0001)": {"is": "bare Ru(0001)", "work_function_eV": {"r²SCAN+rVV10": 5.15}}, "TiO₂": {"is": "amorphous TiO₂ with 4.1 OH per nm²", "note": "This is one patch of 1.5 nm² of one glass, whose sites differ from each other and from other patches'. It has a hollow about 5 Å deep. In r²SCAN+rVV10 its three water molecules gain 1.35, 1.05 and 0.44 eV in turn, so the last is too weakly bound to stay even in moist air, and the second would probably desorb in a hot, dry reactor.", "slab's_band_edges_from_the_vacuum_eV": {"r²SCAN+rVV10": {"highest_filled": -7.82, "lowest_empty": -4.6}, "HSE06-D3(BJ)": {"highest_filled": -8.55, "lowest_empty": -4.15}}}}, "precursor_on_the_clean_surfaces": {"Ru(0001)": {"cell": "1.01 nm², 64 atoms before the gas, 3×3 k-points and 510 eV", "doubts": ["Some of these results are doubtful; see the notes after them."], "whole_molecule": {"shortest_distances_Å": {"its Ru to the face's Ru": 2.56, "its C to the face's Ru": 2.14}, "its_most_stretched_bond": "Ru–C, by 114%", "bader_charge_of_the_bound_molecule_e": -0.38, "binding_energy_eV": {"r²SCAN+rVV10": -3.15, "rev-vdW-DF2": -2.7, "optB88-vdW": -2.62, "spread": "0.53 eV (17%)"}, "vibrations": "calculated", "desorption": {"log10_prefactor_per_second_at_250_C": 18.1, "log10_rate_constant_per_second": {"r²SCAN+rVV10": [-20.3, -13.0, -8.0], "rev-vdW-DF2": [-15.0, -8.6, -4.3], "optB88-vdW": [-14.0, -7.9, -3.7], "spread": [6.3, 5.1, 4.3]}}}, "fastest_reaction_by_r²SCAN+rVV10_at_250_C": {"equation": "Ru(EtCp)₂ → C₁₄H₁₇Ru* + H*, by C–H scission", "doubts": ["Its top is the highest structure on the lowest way through all that DFT's search calculated, and may be no true saddle.", "Some of these results are doubtful; see the notes after them."], "sort": "scission of one of its C–H bonds", "lengths_at_its_top_Å": {"C–H, parting": 1.44}, "bader_charge_of_the_gas's_atoms_at_its_end_e": -0.59, "barrier_eV": {"r²SCAN+rVV10": 0.21, "rev-vdW-DF2": 0.18, "optB88-vdW": 0.22, "spread": "0.04 eV (19%)"}, "reaction_energy_eV": {"r²SCAN+rVV10": -3.94, "rev-vdW-DF2": -3.44, "optB88-vdW": -3.31, "spread": "0.63 eV (16%)"}, "vibrations": "calculated", "log10_prefactor_per_second_at_250_C": 13.0, "notes_on_the_results": {"doubts": ["An approximate top stands in for its transition state, so its rate is rough.", "On its path the molecule comes near its periodic image, so the values include that contact."]}}, "log10_rate_of_the_fastest_reaction_per_site_per_second": {"r²SCAN+rVV10": [4.2, 4.1, 4.1], "rev-vdW-DF2": [4.2, 4.1, 4.1], "optB88-vdW": [4.2, 4.1, 4.1], "spread": [0.0, 0.0, 0.0]}, "other_reactions": [{"equation": "Ru(EtCp)₂ → Ru(EtCp)* + EtCp*", "no_result": "DFT followed it, but its top, its product or its rate was unsound, so its values are left out. As calculated it wasn't clearly faster than those that are given, though it might be."}], "notes_on_the_results": {"doubts": ["The bound molecule comes within 2.3 Å of its periodic image, so its energy includes that contact.", "The bound molecule has a bond far longer than in the gas (Ru–C, by 114%), so it's only loosely called whole. Its binding, and the barriers that count from it, are those of a molecule that has already opened or partly come apart."]}}}, "inhibitor_on_the_clean_surfaces": {"Ru(0001)": {"cell": "1.01 nm², 64 atoms before the gas, 3×3 k-points and 540 eV", "whole_molecule": {"shortest_distances_Å": {"its C to the face's Ru": 2.16, "its O to the face's Ru": 2.12, "its H to the face's Ru": 1.82}, "its_most_stretched_bond": "C–O, by 12%", "bader_charge_of_the_bound_molecule_e": -0.56, "binding_energy_eV": {"r²SCAN+rVV10": -1.67, "rev-vdW-DF2": -1.35, "optB88-vdW": -1.28, "spread": "0.39 eV (23%)"}, "vibrations": "calculated", "desorption": {"log10_prefactor_per_second_at_250_C": 18.3, "log10_rate_constant_per_second": {"r²SCAN+rVV10": [-1.5, 2.3, 4.8], "rev-vdW-DF2": [2.2, 5.3, 7.4], "optB88-vdW": [3.1, 6.0, 8.0], "spread": [4.6, 3.7, 3.2]}}}, "fastest_reaction_by_r²SCAN+rVV10_at_250_C": {"equation": "butanal → C₄H₇O* + H*, by C–H scission", "doubts": ["Some of these results are doubtful; see the notes after them."], "sort": "scission of one of its C–H bonds", "lengths_at_its_top_Å": {"C–H, parting": 1.49}, "bader_charge_of_the_gas's_atoms_at_its_end_e": -0.89, "barrier_eV": {"r²SCAN+rVV10": 0.11, "rev-vdW-DF2": 0.15, "optB88-vdW": 0.22, "spread": "0.11 eV (100%)"}, "top_eV": {"r²SCAN+rVV10": -1.56, "rev-vdW-DF2": -1.21, "optB88-vdW": -1.06, "spread": "0.50 eV (32%)"}, "vibrations": "calculated", "log10_prefactor_per_second_at_250_C": 13.0, "notes_on_the_results": {"doubts": ["Its reaction energy is that of a lower form of the product, to which no way was calculated."]}}, "log10_rate_of_the_fastest_reaction_per_site_per_second": {"r²SCAN+rVV10": [5.5, 5.4, 5.4], "rev-vdW-DF2": [5.5, 5.4, 5.4], "optB88-vdW": [5.5, 5.4, 5.4], "spread": [0.0, 0.0, 0.0]}}}, "inhibitor_layers": {"Ru(0001)": {"form": "a layer of C₄H₇O from butanal, held by C–Ru and O–Ru bonds (butanal → C₄H₇O* + ½ H₂)", "molecules_in_the_cell": 6, "molecules_per_nm2": 3.8, "height_Å": 4.8, "bonds_to_the_face": {"C–Ru": {"for_each_molecule": 3.0, "mean_Å": 2.32}, "O–Ru": {"for_each_molecule": 1.5, "mean_Å": 2.18}}, "share_of_the_face_hidden_from_above": 0.96, "widest_opening_from_above_Å": 0.7, "widest_opening_with_one_missing_Å": 2.8, "energy_of_adding_the_first_eV": {"r²SCAN+rVV10": -1.62, "rev-vdW-DF2": -1.35, "optB88-vdW": -1.27, "spread": "0.35 eV (22%)"}}, "TiO₂": {"no_layer": "No layer was built, since by r²SCAN+rVV10 the whole molecule leaves within a second even at 100 °C, and no reaction that was found would leave a lasting product within an hour at 1 kPa and up to 400 °C."}}, "precursor_on_a_full_layer": {"Ru(0001)": {"cell": "1.57 nm², with 172 atoms in the slab and its layer, 2×2 k-points and a cutoff of 540 eV", "not_searched": ["The clean face's reaction Ru(EtCp)₂ → Ru(EtCp)* + EtCp* wasn't searched here.", "The products of an attack at the O that anchors the inhibitor, with a ligand going to the face's Ru didn't keep their bonds as DFT relaxed them."], "whole_molecule": {"shortest_distances_Å": {"its H to an inhibitor's H": 2.14}, "height_of_its_Ru_above_the_undisturbed_layer's_highest_heavy_atom_Å": 2.2, "bader_charge_of_the_bound_molecule_e": 0.02, "binding_energy_eV": {"r²SCAN+rVV10": -0.82, "rev-vdW-DF2": -0.7, "optB88-vdW": -0.97, "spread": "0.27 eV (33%)"}, "vibrations": "estimated", "desorption": {"log10_prefactor_per_second_at_250_C": 18.2, "log10_rate_constant_per_second": {"r²SCAN+rVV10": [9.8, 11.4, 12.5], "rev-vdW-DF2": [11.2, 12.6, "at once"], "optB88-vdW": [8.1, 10.0, 11.3], "spread": [3.1, 2.6, null]}}}, "fastest_reaction_by_r²SCAN+rVV10_at_250_C": {"equation": "Ru(EtCp)₂ → C₁₄H₁₇Ru* + H*, by C–H scission", "doubts": ["Some of these results are doubtful; see the notes after them."], "sort": "scission of one of its C–H bonds", "lengths_at_its_top_Å": {"C–H, parting": 1.74}, "barrier_eV": {"r²SCAN+rVV10": 1.67, "rev-vdW-DF2": 1.71, "optB88-vdW": 1.7, "spread": "0.04 eV (2%)"}, "top_eV": {"r²SCAN+rVV10": 0.85, "rev-vdW-DF2": 1.01, "optB88-vdW": 0.74, "spread": "0.27 eV (32%)"}, "reaction_energy_eV": {"r²SCAN+rVV10": 0.21, "rev-vdW-DF2": 0.43, "optB88-vdW": 0.15, "spread": "0.28 eV (133%)"}, "vibrations": "estimated", "log10_prefactor_per_second_at_250_C": 12.4, "notes_on_the_results": {"doubts": ["By r²SCAN+rVV10 at 250 °C its H could return within a second, so its rate holds only if that H is carried off.", "The search moved inhibitors by up to 2.1 Å across the face, and the energies include that. No barrier to those moves was calculated, so the layer may block more than this shows."]}}, "log10_rate_of_the_fastest_reaction_per_site_per_second": {"r²SCAN+rVV10": [-10.8, -9.1, -8.0], "rev-vdW-DF2": [-12.6, -10.6, -9.2], "optB88-vdW": [-9.4, -8.0, -7.0], "spread": [3.2, 2.6, 2.2]}}}, "precursor_on_a_layer_with_one_molecule_missing": {"Ru(0001)": {"cell": "1.57 nm², with 160 atoms in the slab and its layer, 2×2 k-points and a cutoff of 540 eV", "doubts": ["Some of these results are doubtful; see the notes after them."], "not_searched": ["The clean face's reaction Ru(EtCp)₂ → Ru(EtCp)* + EtCp* wasn't searched here.", "The products of an attack at the O that anchors the inhibitor, with a ligand going to the face's Ru didn't keep their bonds as DFT relaxed them."], "whole_molecule": {"shortest_distances_Å": {"its H to an inhibitor's O": 2.21}, "height_of_its_Ru_above_the_undisturbed_layer's_highest_heavy_atom_Å": 1.0, "bader_charge_of_the_bound_molecule_e": -0.01, "binding_energy_eV": {"r²SCAN+rVV10": -0.95, "rev-vdW-DF2": -0.82, "optB88-vdW": -1.19, "spread": "0.37 eV (39%)"}, "vibrations": "estimated", "desorption": {"log10_prefactor_per_second_at_250_C": 18.2, "log10_rate_constant_per_second": {"r²SCAN+rVV10": [8.2, 10.1, 11.4], "rev-vdW-DF2": [9.8, 11.5, 12.5], "optB88-vdW": [5.4, 7.9, 9.5], "spread": [4.4, 3.6, 3.0]}}}, "fastest_reaction_by_r²SCAN+rVV10_at_250_C": {"equation": "Ru(EtCp)₂ → C₁₄H₁₇Ru* + H*, by C–H scission", "doubts": ["Some of these results are doubtful; see the notes after them."], "sort": "scission of one of its C–H bonds", "lengths_at_its_top_Å": {"C–H, parting": 1.58}, "barrier_eV": {"r²SCAN+rVV10": 0.36, "rev-vdW-DF2": 0.56, "optB88-vdW": 0.8, "spread": "0.44 eV (122%)"}, "top_eV": {"r²SCAN+rVV10": -0.59, "rev-vdW-DF2": -0.26, "optB88-vdW": -0.39, "spread": "0.33 eV (56%)"}, "reaction_energy_eV": {"r²SCAN+rVV10": -1.37, "rev-vdW-DF2": -0.95, "optB88-vdW": -1.08, "spread": "0.42 eV (31%)"}, "vibrations": "estimated", "log10_prefactor_per_second_at_250_C": 11.9, "notes_on_the_results": {"doubts": ["By r²SCAN+rVV10 at 250 °C its H could return within a second, so its rate holds only if that H is carried off.", "The search moved inhibitors by up to 2.1 Å across the face, and the energies include that. No barrier to those moves was calculated, so the layer may block more than this shows."]}}, "log10_rate_of_the_fastest_reaction_per_site_per_second": {"r²SCAN+rVV10": [4.2, 3.9, 3.2], "rev-vdW-DF2": [2.1, 1.2, 0.6], "optB88-vdW": [3.5, 2.5, 1.7], "spread": [2.1, 2.7, 2.6]}, "notes_on_the_results": {"doubts": ["The search moved inhibitors by up to 1.7 Å across the face, and the energies include that. No barrier to those moves was calculated, so the layer may block more than this shows."]}}}, "comparison": {"about": "These are calculated steps on ideal slabs, and no forecast of whether or where a film grows, even where the methods agree. A rule that we built on such steps called 22 of 50 published cases of selective deposition rightly (44%), where always saying “no selectivity” gets 25. What follows comes from the same states as the rates above. The precursor's uptake is how often an empty site gains it for at least a second. Where the bound molecule stays that long, every collision is assumed to count, less any that a calculated saddle before that state turns back. Otherwise it's the collisions times the chance of its likeliest reaction that leaves its central atom there. It has a range where a product can fall back or carry that atom off, or where the whole molecule, if it ignored its neighbours, would fill most sites but leaves within a second, as the further step that uses that state up takes a second or no time. Where r²SCAN+rVV10 has a by-product leave within that second, its calculated exit is the further step, and gives no range. By our own criterion the inhibitor stays where a lone molecule takes the layer's form within 100 s at 100 Pa, and then can't return to the gas within a second. A form that loses an H to a metal, or an acidic one to a bare metallic nitride's N or a metal's adsorbed O (whose hop to the metal is assumed), stays instead unless it's over 0.2 eV uphill in free energy, with that H adsorbed or gone as H₂ at 0.1 Pa, and always where we lack the H's energy. The layer is then taken to be complete, unless heat removes one of its molecules, or takes one over the top of a scission on a metal (other than a β hydrogen's), within a second, which may only thin it, and the precursor then has no rate. Nor has it where a form that wouldn't last crosses such a top, or loses one of two fragments other than H, sooner than it returns to the gas. Otherwise, where no form stays the surface is taken to be clean, though a few molecules may still break there, and where only another form does, whose layer wasn't calculated, the precursor has no rate. A layer is full by our own cut-off on what a further molecule gains, and a missing molecule's site is as it was before the inhibitor came. Further bonds, cross-links and reactions of a molecule's leftover ligands are left out, and only a few sorts of loss were searched. A form that has given off a by-product is assumed not to return, though on a hydroxylated oxide it might, by taking a neighbouring OH's proton.", "the_inhibitor's_fate": {"Ru(0001)": {"note": "These leave out its decomposition, which has no calculated rate.", "r²SCAN+rVV10": ["stays unless it decomposes", "stays unless it decomposes", "stays unless it decomposes"], "rev-vdW-DF2": ["stays unless it decomposes", "stays unless it decomposes", "stays unless it decomposes"], "optB88-vdW": ["stays unless it decomposes", "stays unless it decomposes", "stays unless it decomposes"]}, "TiO₂": {"r²SCAN+rVV10": ["doesn't stay", "doesn't stay", "doesn't stay"], "rev-vdW-DF2": ["doesn't stay", "doesn't stay", "doesn't stay"], "optB88-vdW": ["doesn't stay", "doesn't stay", "doesn't stay"], "HSE06-D3(BJ)": ["doesn't stay", "doesn't stay", "doesn't stay"], "ωB97M-V": ["doesn't stay", "doesn't stay", "doesn't stay"]}}, "log10_of_the_precursor's_uptake_on_Ru(0001)_over_that_on_TiO₂": {"without the inhibitor": {"r²SCAN+rVV10": ["0.0 to 13.8", 11.3, 9.8], "rev-vdW-DF2": [14.1, 11.6, 10.2], "optB88-vdW": ["0.0 to 10.8", 9.4, 8.0], "spread": [14.1, 2.2, 2.2]}}, "at_250_C": {"the inhibitor": "By r²SCAN+rVV10, on Ru(0001) the inhibitor stays unless it decomposes, and on TiO₂ it doesn't stay. On Ru(0001) no rate is given for the layer's loss by heat or H₂. On TiO₂ the inhibitor might stay by a reaction that was only partly calculated. The film's own surface is like Ru(0001), so in this model further doses of the inhibitor would fare on the film as they do there.", "without the inhibitor": "By r²SCAN+rVV10, on Ru(0001) the precursor binds by 3.2 eV and stays, and is assumed to be taken up at every collision, which is an upper limit, as any barrier on its way in is left out. On Ru(0001) its bound state already has a bond far longer than in the gas, and so is partly reacted. On TiO₂ the precursor is taken up by reacting (O–H* + Ru(EtCp)₂ → O–Ru(EtCp)* + EtCpH), at about 10^-7 s⁻¹. Its calculated uptake is at least tenfold faster on Ru(0001) by all 3 methods."}}, "run_times": {"about": "Measured hours of all the calculations that this pair draws on, most of which other records share. A card is a GPU.", "programs": ["dft", "dft", "PET-MAD-S 1.6.0", "simple-dftd3 1.7"], "r²SCAN+rVV10": {"core_hours": 2407.54, "card_hours": 0.7}, "rev-vdW-DF2": {"core_hours": 264.06}, "optB88-vdW": {"core_hours": 202.88}, "HSE06-D3(BJ)": {"core_hours": 2.8, "card_hours": 0.19}, "ωB97M-V": {"core_hours": 0.21, "card_hours": 0.19}, "searches, and other runs": {"core_hours": 666.5, "card_hours": 0.35}}}